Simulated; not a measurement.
{"formula": "Zr3Ru2RhGa3", "space_group": "P-62m", "property": "Bader charges", "method": {"name": "r²SCAN, with Bader's analysis of the density", "program": "our DFT code", "known_error": "In our tests on over 100 crystals, our DFT code's and VASP's mean charges of an element differed by 0.01 e in the median, and by about 0.3 e at most, in perchlorates, where our DFT code's match a calculation with all the electrons."}, "notes": ["A Bader charge is not an oxidation state: in a salt it's usually smaller, and in an alloy it also counts how the atoms share the space.", "Our own script averages the atoms' charges, and gives any maximum of the density on a bond between two like atoms of a non-metal or metalloid to those atoms.", "Electrons between the atoms, as in an electride, count as an atom's unless the density has a maximum there."], "values": {"mean_charges_e": {"Zr": 1.56, "Ru": -1.56, "Rh": -1.23, "Ga": -0.11}, "mean_basin_volumes_Å3": {"Zr": 13.8, "Ru": 21.7, "Rh": 19.8, "Ga": 15.7}}, "structure": {"cell": {"a": 7.234, "c": 3.346}, "sites": [["Zr", "3f", 0.3998, 0, 0], ["Ru", "2d", "1/3", "2/3", 0.5], ["Rh", "1a", 0, 0, 0], ["Ga", "3g", 0.7315, 0, 0.5]], "relaxed_in": "r²SCAN", "starting_structure": "a calculated one from the Open Quantum Materials Database"}, "ground_state": {"method": "r²SCAN", "program": "our DFT code", "energy_above_hull_meV_per_atom": 41, "magnetic_order": "none"}, "run_times": {"this_property": ["Our DFT code, r²SCAN single point with Bader charges (9 atoms, 735 k-points): 32 s on 4 vCPUs (AMD EPYC)."]}}